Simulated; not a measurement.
{"title": "The resistivity that dilute Rh adds to Au", "method": "Plane-wave PAW DFT in our DFT code, at 570 eV with a Fermi–Dirac smearing of 0.1 eV. In a small cell of 64 sites, r²SCAN relaxed each defect from one or more shaken starts with no symmetry, and the lowest end was searched for lower electronic and magnetic states in each functional but LAK, which is run without spin, and only where r²SCAN finds no moment. A moment that gains under 0.01 eV is dropped. That form, and up to two within 0.2 eV of it, were then relaxed with their symmetry held in a large cell of 216 sites at the crystal's own lattice, which chose between them. The resistivity is that of a lone defect in the infinite metal, to all orders in the large cell's self-consistent potential (on 4×4×4 k-points), and is averaged over its equivalent sites and orientations. One at.% is one defect for each 100 of the crystal's atoms. PBEsol, RPBE and LAK take the same structure, scaled to their own volume of the crystal. It's the cold, dilute limit, with no phonons, clusters or Kondo effect, and with no spin–orbit coupling unless that is named.", "our tests": "In our r²SCAN tests on about ten symmetric defects in six good metals, a denser mesh or a smearing of 0.04 eV changed the resistivity by at most 2%, and a cell of half the size by at most 4% (or 5% for one very weak scatterer). On 28 impurities' places, about twice as many fresh starts of the same kinds found nothing lower by more than about 0.01 eV, but other kinds of start often did. The functionals' spread is no bound on the error. Where H, B, C, N, O, F, P, S, Cl or Ar stands for a host atom, it was also searched from farther off that site. That found a lower form or pair at about one site in five, as their records say. Other guests had that search only in a few roomy hosts. About 600 of the searched sites also had a wider search in VASP, which led to a still lower form or pair at about 4% of them, so some of the rest probably have one too.", "lab check": "This method passed its lab check on elemental metals. The main method differed from the measured residual resistivities of 67 solutes and vacancies, in 12 elemental metals, by 30% on average, where our limit for passing is 35%. The 6 vacancies were off by a factor of 1.6 on average (5 too high), and the 12 solutes in cobalt by a factor of 1.6 on average (11 too low). The worst was a magnetic solute, too low by a factor of 4.9 in r²SCAN, but within a quarter in three other functionals. The main method differed from 6 less certain values, among them Ru's only two, by a factor of 2.3 on average. We found no measurement for Rh, Ir or a compound.", "host": {"formula": "Au", "structure": "fcc", "space group": "Fm-3m (225)", "a, b and c in r²SCAN, Å": [4.124, 4.124, 4.124]}, "defects": [{"defect": "Rh on the Au site", "the added resistivity in the dilute limit, in µΩ·cm per at.%, as a mean over directions": {"r²SCAN": 2.59, "PBEsol": 2.59, "RPBE": 2.71, "LAK": 2.66}, "the methods' range, as % of their mean": 5, "that resistivity from the small cell, in r²SCAN": {"relaxed": 2.54, "with the host's atoms left on their sites": 2.68, "relaxed, with spin–orbit coupling": 2.68}, "the relaxed defect, in r²SCAN": {"nearest atoms' distances from it, Å (and those of their sites in the perfect crystal)": ["12 Au at 2.88 (2.92)"], "largest move of a host atom, Å": 0.04, "swelling of the crystal at a fixed number of sites, Å³, from the stress": -4.3, "Bader charge, e": 0.14}, "search": {"starts": 1}}], "series": ["The resistivity of Rh in place of an atom in conductors for wiring", "The resistivity of foreign atoms on the Au site of Au"], "structures, in r²SCAN": {"crystal": {"primitive vectors, Å": [[0.0, 2.0622, 2.0622], [2.0622, 0.0, 2.0622], [2.0622, 2.0622, 0.0]], "atoms, Å": ["Au 0 0 0"], "supercell, in primitive vectors": [[6, 0, 0], [0, 6, 0], [0, 0, 6]]}, "Rh on the Au site": {"place in the crystal, Å": [0.0, 0.0, 0.0], "nearest atoms, from there": ["Rh 0 0 0", "Au 2.034 2.034 0", "Au -2.034 -2.034 0", "Au 2.034 0 2.034", "Au 0 -2.034 2.034", "Au -2.034 0 -2.034", "Au 0 2.034 -2.034", "Au 0 2.034 2.034", "Au -2.034 0 2.034", "Au -2.034 2.034 0", "Au 0 -2.034 -2.034", "Au 2.034 0 -2.034", "Au 2.034 -2.034 0", "Au 0 0 4.139", "Au 0 4.139 0", "Au -4.139 0 0", "Au 4.139 0 0", "Au 0 -4.139 0", "Au 0 0 -4.139"]}}, "run_times": ["r²SCAN relaxation of the perfect crystal in our DFT code (1 atoms): 6 s on 8 vCPUs (AMD EPYC).", "r²SCAN relaxations from several starts, without symmetry, in our DFT code (64 atoms): 1,045 s on 16 vCPUs (AMD EPYC).", "r²SCAN search for lower electronic states in our DFT code (64 atoms): 723 s on 16 vCPUs (AMD EPYC 9755).", "PBEsol stresses of the perfect crystal, for its volume, in our DFT code (1 atoms): 8 s on 8 vCPUs (AMD EPYC).", "PBEsol search for lower electronic states in our DFT code (64 atoms): 344 s on 16 vCPUs (AMD EPYC 9755).", "RPBE stresses of the perfect crystal, for its volume, in our DFT code (1 atoms): 7 s on 8 vCPUs (AMD EPYC).", "RPBE search for lower electronic states in our DFT code (64 atoms): 564 s on 16 vCPUs (Intel Xeon).", "r²SCAN relaxation in our DFT code (216 atoms): 319 s on 16 vCPUs (AMD EPYC 9755).", "r²SCAN residual resistivity in our DFT code, in which at least one calculation stopped for want of memory: 577 s on 16 vCPUs (Intel Xeon).", "r²SCAN residual resistivity in our DFT code (216 atoms): 313 s on 32 vCPUs (Intel Xeon).", "PBEsol residual resistivity in our DFT code, in which at least one calculation stopped for want of memory: 521 s on 16 vCPUs (Intel Xeon 6975P-C).", "PBEsol residual resistivity in our DFT code (216 atoms): 254 s on 32 vCPUs (AMD EPYC).", "RPBE residual resistivity in our DFT code, in which at least one calculation stopped for want of memory: 599 s on 16 vCPUs (AMD EPYC 9755).", "RPBE residual resistivity in our DFT code (216 atoms): 276 s on 32 vCPUs (Intel Xeon).", "LAK stresses of the perfect crystal, for its volume, in our DFT code (1 atoms): 8 s on 8 vCPUs (AMD EPYC).", "LAK residual resistivity in our DFT code, in which at least one calculation stopped for want of memory: 293 s on 16 vCPUs (Intel Xeon 6975P-C).", "LAK residual resistivity in our DFT code (216 atoms): 473 s on 32 vCPUs (AMD EPYC 9755).", "r²SCAN residual resistivity in our DFT code, 2 runs (64 atoms): 35 to 59 s each on 16 vCPUs (AMD EPYC, Intel Xeon 6975P-C).", "r²SCAN+SOC residual resistivity in our DFT code (64 atoms): 590 s on 16 vCPUs (Intel Xeon 6975P-C).", "r²SCAN single point on the perfect supercell in our DFT code, 2 runs (64 to 216 atoms): 9 to 58 s each on 16 vCPUs (AMD EPYC).", "PBEsol single point on the perfect supercell in our DFT code (216 atoms): 45 s on 16 vCPUs (AMD EPYC).", "RPBE single point on the perfect supercell in our DFT code (216 atoms): 45 s on 16 vCPUs (AMD EPYC).", "r²SCAN stresses of the perfect crystal, for its volume, in our DFT code (1 atoms): 6 s on 8 vCPUs (AMD EPYC)."]}